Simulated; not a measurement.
{"formula": "YAu9Zn3", "space_group": "C2/m", "property": "Mössbauer parameters", "of": {"nucleus": "197Au"}, "method": {"name": "r²SCAN", "program": "dft", "known_error": "Those of linear gold(I) were 11 to 38% too small, and those of square-planar gold(III) up to 1.9 mm/s off, most of all where the measured one is near zero."}, "notes": ["Spin–orbit coupling is left out, which can move the gradients at and beside Au. In our tests it moved some heavy elements' by next to nothing, and Bi's in Bi₂Se₃ by over half."], "structure": {"cell": {"a": 5.302, "b": 13.197, "c": 6.975, "beta": 108.96}, "sites": [["Y", "2a", 0, 0, 0], ["Au", "2c", 0, 0, 0.5], ["Au", "8j", 0.0789, 0.3923, 0.2112], ["Au", "8j", 0.1386, 0.1757, 0.3272], ["Zn", "2d", 0, 0.5, 0.5], ["Zn", "4e", 0.25, 0.25, 0]], "relaxed_in": "r²SCAN", "starting_structure": "a calculated one from the Alexandria database"}, "values": {"sites": {"Au1": {"isomer_shift_mm_per_s": null, "quadrupole_splitting_mm_per_s": 1.36, "Vzz_1e21_V_per_m2": 12.8, "asymmetry": 0.0, "Vzz_axis": "at 49° to its shortest bond (to Zn)"}, "Au2": {"isomer_shift_mm_per_s": null, "quadrupole_splitting_mm_per_s": -1.15, "Vzz_1e21_V_per_m2": -10.7, "asymmetry": 0.32, "Vzz_axis": "at 34° to its shortest bond (to Zn)"}, "Au3": {"isomer_shift_mm_per_s": null, "quadrupole_splitting_mm_per_s": 1.25, "Vzz_1e21_V_per_m2": 10.8, "asymmetry": 0.75, "Vzz_axis": "towards a neighbouring Au"}}}, "ground_state": {"method": "r²SCAN", "program": "dft", "energy_above_hull_meV_per_atom": 13, "magnetic_order": "none"}, "notes_on_the_results": {"notes": ["The parameters are for atoms at rest. Velocities are for the γ ray of 77.3 keV. The splitting has the sign of eQVzz, for the ground level's tabulated quadrupole moment Q of +547 mb (Stone, IAEA, INDC(NDS)-0833, 2021). A site's number counts its element's sites in the structure's order.", "At Au1 the isomer shift comes out as +0.87 mm/s.", "At Au2 the isomer shift comes out as +1.54 mm/s.", "At Au3 the isomer shift comes out as +1.39 mm/s.", "By Löwdin's projections in the DFT code, Au1's d orbitals hold 9.75 electrons, and dxy + dx²−y² − (dxz + dyz)/2 − dz² is −0.01, with z along the axis of Vzz; Au2's d orbitals hold 9.75 electrons, and dxy + dx²−y² − (dxz + dyz)/2 − dz² is +0.02, with z along the axis of Vzz; Au3's d orbitals hold 9.77 electrons, and dxy + dx²−y² − (dxz + dyz)/2 − dz² is +0.01, with z along the axis of Vzz. These counts move charge from anions to cations, so they compare only between sites with like neighbours, and to about 0.03 electron. A positive imbalance makes Vzz more positive, but uneven p orbitals, which aren't counted, often outweigh it.", "The isomer shift is against a source in Pt, from the density at the nucleus by a straight line that is fitted to the measured shifts of 12 sites. It misses those by nearly a fifth of their range, so the shift isn't given as a value."]}, "run_times": {"this_property": ["r²SCAN single point with electric field gradients (13 atoms, 864 k-points): 92 s on 16 vCPUs (Intel Xeon).", "r²SCAN single point with electric field gradients on a coarser k-mesh as a check (13 atoms, 384 k-points): 1.8 min on 4 vCPUs (Intel Xeon).", "r²SCAN single point (13 atoms, 384 k-points): 47 s on 16 vCPUs (Intel Xeon).", "Together these used 44 vCPU-minutes."]}}